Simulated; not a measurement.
{"formula": "CuInTiSe3", "space_group": "Cmcm", "property": "orbital make-up of the electronic states", "method": {"name": "r²SCAN, with Löwdin's projections of the states", "program": "our DFT code", "known_error": "In our tests on 61 crystals, our DFT code and VASP agreed within 0.05 eV on a centre and 1 point on a share nine times in ten, but another choice of orbitals often changes a share by 10 to 60% of itself, and typically moves a centre by 0.1 eV, or by 0.3 for an early metal's d and 0.7 for a metal's p."}, "notes": ["Our DFT code projects the states on free atoms' orbitals, made orthogonal by Löwdin's method, and our own script averages over energy, so counts and shares are approximate.", "A shell's centre is the mean energy of the middle 80% of its filled states, over all its element's atoms, and its marks are the means around their 10% and 90% points. Its count includes its share of the bonds, so a formally empty shell has one too.", "Energies are from the Fermi level, and states are counted down to −12 eV, or −17 for In 5s, In 5p, Ti 3d and Se 4p. A shell may have gaps between its marks, so its centre is a mean and needn't be a level. Weight in a distant band can pull a mark far out, and the centre too.", "Densities of states are of both spins, and are converged to about 5%, except beside narrow peaks and in dips. Those at the Fermi level are averaged over about 0.1 eV, so beside a steep edge they take in its tail.", "The rest of the states lies in shells that aren't named, such as most elements' outer s, or in no orbital, as between the atoms. Most metals' empty p shells aren't projected on, so their neighbours' counts and shares take in part of that weight.", "These states are calculated without spin–orbit coupling, which would split In 5p and Se 4p.", "The remaining notes are on the crystal's structure and ground state.", "r²SCAN puts Cu's and Ag's filled d levels too high, so such a compound's gap is typically 0.6 to 1.1 eV too narrow, and can close."], "values": {"filled_shells": {"Cu 3d": {"electrons_per_atom": 9.6, "centre_eV": -3.03, "lower_mark_eV": -4.4, "upper_mark_eV": -1.5}, "In 5s": {"electrons_per_atom": 1.8, "centre_eV": -3.74, "lower_mark_eV": -6.5, "upper_mark_eV": -1.0}, "In 5p": {"electrons_per_atom": 1.1, "centre_eV": null, "lower_mark_eV": null, "upper_mark_eV": -1.8}, "Ti 3d": {"electrons_per_atom": 2.7, "centre_eV": -2.93, "lower_mark_eV": -7.0, "upper_mark_eV": -0.9}, "Se 4p": {"electrons_per_atom": 4.6, "centre_eV": -3.61, "lower_mark_eV": -5.8, "upper_mark_eV": -1.2}}, "states_at_the_fermi_level_per_eV_per_atom": 0.086, "mean_states_per_eV_per_atom_in_ranges_from_the_fermi_level": {"−1.5 to 0 eV": 0.43, "−0.3 to 0 eV": 0.091, "0 to 0.3 eV": 0.24, "0 to 1.5 eV": 0.7}, "shares_at_the_fermi_level_percent": {"Ti 3d": 62, "Se 4p": 24, "Cu 3d": 6, "In 5s": 3, "In 5p": 2, "the rest": 4}, "states_at_the_fermi_level_per_eV_per_atom_of_its_element": {"Cu 3d": 0.029, "In 5s": 0.018, "In 5p": 0.008, "Ti 3d": 0.32, "Se 4p": 0.04}}, "structure": {"cell": {"a": 3.711, "b": 14.196, "c": 9.842}, "sites": [["Cu", "4c", 0, 0.4627, 0.25], ["In", "4c", 0, 0.7512, 0.25], ["Ti", "4a", 0, 0, 0], ["Se", "4c", 0, 0.0686, 0.25], ["Se", "8f", 0, 0.3744, 0.0461]], "relaxed_in": "r²SCAN", "starting_structure": "a calculated one from the Open Quantum Materials Database"}, "ground_state": {"method": "r²SCAN", "program": "our DFT code", "energy_above_hull_meV_per_atom": 87, "magnetic_order": "none"}, "notes_on_the_results": {"notes": ["Part of In 5p lies far down, among the s bands, which pull its lower mark down to −13.9 eV, and can pull its centre too, which comes out at −5.92 eV, so neither is given as a value.", "Within 1.5 eV of the Fermi level the density of states, per eV and atom and averaged over about 0.1 eV, is highest (1.44) at +0.95 eV. It stays above half of that from +0.38 to +1.08 eV. Within 1.5 eV of the Fermi level it is lowest (0.061) at −0.05 eV."]}, "run_times": {"this_property": ["Our DFT code, r²SCAN single point with density of states (12 atoms, 400 k-points, 2,268-point k-mesh for the density of states): 38 s on 16 vCPUs (AMD EPYC)."]}}